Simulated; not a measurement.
{"formula": "BaTi3Nb4O17", "space_group": "Cmcm", "property": "Bader charges", "method": {"name": "r²SCAN, with Bader's analysis of the density", "program": "our DFT code", "known_error": "In our tests on over 100 crystals, our DFT code's and VASP's mean charges of an element differed by 0.01 e in the median, and by about 0.3 e at most, in perchlorates, where our DFT code's match a calculation with all the electrons."}, "notes": ["Sites are numbered by element in the order of the structure's list, and are given only where an element's atoms differ by 0.05 e or more.", "A Bader charge is not an oxidation state: in a salt it's usually smaller, and in an alloy it also counts how the atoms share the space.", "Our own script averages the atoms' charges, and gives any maximum of the density on a bond between two like atoms of a non-metal or metalloid to those atoms.", "The remaining notes are on the crystal's structure and ground state.", "The gap in r²SCAN is typically 20 to 30% too narrow, by our tests."], "values": {"mean_charges_e": {"Ba": 1.7, "Ti": 2.36, "Nb": 2.9, "O": -1.2}, "charges_of_unlike_sites_e": {"O1": -1.24, "O2": -1.15, "O3": -1.22, "O4": -1.14, "O5": -1.23, "O6": -1.22, "O7": -1.2}, "mean_basin_volumes_Å3": {"Ba": 25.9, "Ti": 7.0, "Nb": 9.0, "O": 13.6}}, "structure": {"cell": {"a": 6.643, "b": 8.989, "c": 21.179}, "sites": [["Ba", "4c", 0, 0.476, 0.25], ["Ti", "4a", 0, 0, 0], ["Ti", "8f", 0, 0.3868, 0.5563], ["Nb", "8f", 0, 0.1557, 0.6596], ["Nb", "8f", 0, 0.2355, 0.1052], ["O", "4c", 0, 0.7973, 0.25], ["O", "8f", 0, 0.0482, 0.1633], ["O", "8f", 0, 0.1674, 0.5628], ["O", "8f", 0, 0.3849, 0.6398], ["O", "8f", 0, 0.394, 0.043], ["O", "16h", 0.1949, 0.1115, 0.0506], ["O", "16h", 0.2034, 0.3181, 0.158]], "relaxed_in": "r²SCAN", "starting_structure": "a calculated one from the Open Quantum Materials Database"}, "ground_state": {"method": "r²SCAN", "program": "our DFT code", "energy_above_hull_meV_per_atom": 15, "magnetic_order": "none"}, "run_times": {"this_property": ["Our DFT code, r²SCAN single point with Bader charges (50 atoms, 72 k-points): 35 s on 16 vCPUs (AMD EPYC)."]}}